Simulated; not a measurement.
{"formula": "CsCeCoS3", "space_group": "Cmcm", "property": "relaxed structure and formation energy", "method": {"name": "r²SCAN+rVV10", "program": "dft", "known_error": "On compounds with a large volume per atom in our tests, it missed measured formation enthalpies by 0.06 eV per atom and volumes by 1.7% on average. Its competing phases and elements may have used any of our builds. Put on one zero, their energies agreed within 0.13 meV per atom in nine of ten, but about one magnetic run in fifty ended in another state."}, "notes": ["A learned potential took the relaxation's first steps, and DFT finished it. No distortion of lower symmetry was looked for, except any that an order of spins or orbitals brings, so the crystal may be unstable against one.", "The hull is built from a list of measured and predicted phases of these elements, in the same method. Most of those were relaxed by a learned potential and then loosely by DFT, which in a few left the potential's cell as it was.", "In our tests the cohesive energies of 22 transition metals missed by 0.4 eV per atom on average, and a compound carries its elements' errors in proportion.", "A label such as S1 counts that element's sites, in the structure's order.", "Our list of phases has no other structure of this formula, so none was compared.", "r²SCAN leaves the 4f electron of trivalent Ce at the Fermi level, which can make an insulator a metal. A partly filled 4f shell has several states in r²SCAN, and a calculation can end in one that is up to 0.1 eV per atom above the lowest.", "Without a U, r²SCAN+rVV10 can turn an insulating sulfide or selenide with moments into a metal, as r²SCAN did GaV₄S₈ in our tests, though most such metals had no gap in HSE06 either.", "r²SCAN+rVV10 can give a metal moments that are too large, or that the real one lacks, and can choose the wrong order.", "The moment on Ce is the spin alone, without the orbital moment, which opposes the spin and is usually larger."], "caution": "Some of these results are doubtful; see the notes after them.", "structure": {"cell": {"a": 4.037, "b": 15.207, "c": 10.627}, "sites": [["Cs", "4c", 0, 0.2641, 0.25], ["Ce", "4a", 0, 0, 0], ["Co", "4c", 0, 0.5372, 0.25], ["S", "4c", 0, 0.9505, 0.25], ["S", "8f", 0, 0.3833, 0.5684]], "relaxed_in": "r²SCAN+rVV10", "before_relaxation": {"source": "a calculated one from the Alexandria database", "space_group": "Cmcm", "cell": {"a": 4.018, "b": 15.413, "c": 10.577}, "sites": [["Cs", "4c", 0, 0.2612, 0.25], ["Ce", "4a", 0, 0, 0], ["Co", "4c", 0, 0.5313, 0.25], ["S", "4c", 0, 0.9517, 0.25], ["S", "8f", 0, 0.388, 0.5705]]}}, "values": {"formation_energy_eV_per_atom": -1.591, "energy_above_hull_meV_per_atom": 0, "cohesive_energy_eV_per_atom": 4.82, "band_gap_eV": 0.0, "states_at_fermi_level_per_eV_per_atom": 0.36, "unenhanced_sommerfeld_coefficient_mJ_per_K2_per_mol_of_atoms": 0.85, "density_g_per_cm3": 4.36, "volume_Å3_per_atom": 27.18, "magnetic_order": "ferrimagnetic", "kind_of_order_is_decided_in_this_method": true, "net_moment_μB_per_formula_unit": 2.0, "dimensions_of_bonding": 3, "is_polar": false, "nearest_neighbours_Å": {"Co–S": 2.28, "Ce–S": 2.76, "Cs–S": 3.48}, "neighbours": {"Cs": "8 S (2 at 3.48, 4 at 3.58 and 2 at 3.84 Å)", "Ce": "6 S (2 at 2.76 and 4 at 2.78 Å) and 4 Co at 3.38 Å [CeS₆ octahedron, angles 86 to 94°]", "Co": "4 S (2 at 2.28 and 2 at 2.41 Å) and 4 Ce at 3.38 Å [CoS₄ tetrahedron, angles 107 to 116°]", "S1": "2 Co at 2.41 Å (114° apart), 2 Ce at 2.76 Å and 2 Cs at 3.48 Å", "S2": "1 Co at 2.28 Å, 2 Ce at 2.78 Å and 3 Cs (2 at 3.58 and 1 at 3.84 Å)"}, "shortest_distances_of_other_pairs_Å": {"Cs–Co": 4.0}, "lowest_mixture_of_other_formulas": [{"formula": "CsCeS2", "space_group": "P6_3/mmc", "share_of_atoms": 0.667, "formation_energy_eV_per_atom": -2.132, "structure_is_by_analogy": true}, {"formula": "CoS", "space_group": "F-43m", "share_of_atoms": 0.333, "formation_energy_eV_per_atom": -0.494, "structure_is_from": "our own calculations"}], "energy_above_that_mixture_meV_per_atom": -5}, "notes_on_the_results": {"notes": ["The states at the Fermi level are averaged over about 0.1 eV. Its bands overlap so little that this average may be what gives it most of them, so they and the Sommerfeld coefficient are only rough.", "Through its 6 S, Ce shares edges with 2 Ce and 4 Co, and corners with 2 Ce (Ce–S–Ce 148°). Through its 4 S, Co shares edges with 4 Ce, and corners with 2 Co (Co–S–Co 114°). That count leaves out Cs.", "The formation energy is relative to bcc Cs, fcc Ce, ferromagnetic fcc Co (lower in r²SCAN+rVV10 than its usual form) and orthorhombic S₈.", "Any gap is under 0.05 eV, as the valence and conduction bands touch or nearly do. They are at most 0.01 eV apart."]}, "run_times": {"relaxation_and_ground_state": ["The learned potential PET-OMat, first guess at the structure, which DFT may not use (12 atoms): 10 s on 4 vCPUs (Intel Xeon).", "r²SCAN+rVV10 single point (12 atoms, 48 k-points, spin-polarised): 4.4 min on 4 vCPUs (Intel Xeon).", "r²SCAN+rVV10 relaxation, 2 runs (spin-polarised): 49 s (12 atoms, 120 k-points, 12 steps) and 1.8 min (24 atoms, 36 k-points, 6 steps) on 16 vCPUs (Intel Xeon).", "r²SCAN+rVV10 single point (12 atoms, 144 k-points, light settings): 11 s on 4 vCPUs (AMD EPYC).", "r²SCAN+rVV10 single point, 11 runs (spin-polarised): from 12 s (12 atoms, 144 k-points, light settings) to 96 s (24 atoms, 144 k-points) on 16 vCPUs, summing to 6.2 min.", "r²SCAN+rVV10 single point with band energies, 2 runs (12 atoms, 288 k-points, spin-polarised): 22 s (bands at 162 k-points) and 33 s (bands at 32 k-points) on 16 vCPUs.", "Together these used 2.9 vCPU-hours."]}}